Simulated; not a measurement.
{"formula": "MoCo2Zn", "space_group": "Fm-3m", "property": "magnetic ground state among collinear orders", "method": {"name": "r²SCAN", "program": "dft", "known_error": "On metals of V to Ni other than oxides and halides in our tests, it told rightly whether a magnet has a net moment or is an antiferromagnet in 82 of 96, made strong magnets' net moments 14% too large on average, and gave moments to 13 of 22 that have no magnetic order. Its competing phases and elements may have used any of our builds. Put on one zero, their energies agreed within 0.13 meV per atom in nine of ten, but about one magnetic run in fifty ended in another state."}, "notes": ["The moments are spins alone, and a site's is that within a sphere whose radius is about 0.4 of its atom's shortest bond.", "The polarisation is averaged over about 0.1 eV.", "Moments that are too large can reverse the polarisation's sign, as they do in iron.", "r²SCAN puts the magnetic metals Cr, Fe and Co too low in energy beside many of their compounds, so one that has been made can seem unstable, most of all where that element is among its competing phases.", "In our tests r²SCAN made most magnetic metals' net moments too large, a few by over half. A weak moment can be several times too large, and even a large one may not be real."], "caution": "Some of these results are doubtful; see the notes after them.", "structure": {"cell": {"a": 5.821}, "sites": [["Mo", "4a", 0, 0, 0], ["Co", "8c", 0.25, 0.25, 0.25], ["Zn", "4b", 0.5, 0.5, 0.5]], "relaxed_in": "r²SCAN", "starting_structure": "a calculated one from the Alexandria database"}, "values": {"magnetic_order": "ferromagnetic", "kind_of_order_is_decided_in_this_method": true, "net_moment_μB_per_formula_unit": 2.02, "magnetisation_T": 0.48, "site_moments_μB": {"Co": 1.15, "Zn": -0.04}, "spin_polarisation_at_fermi_level_percent": 72, "list_of_orders": [{"order": "parallel spins", "energy_meV_per_magnetic_atom": 0}, {"order": "spins opposed in all of the Co–Co pairs at 2.90 Å and none at 2.94 Å (1.6 μB on Co)", "energy_meV_per_magnetic_atom": 49}, {"order": "spins opposed in none of the Co–Co pairs at 2.90 Å and half at 2.94 Å (1.6 μB on Co)", "energy_meV_per_magnetic_atom": 53}, {"order": "spins opposed in all of the Co–Co pairs at 2.90 Å and half at 2.94 Å (1.4 μB on Co)", "energy_meV_per_magnetic_atom": 82}]}, "ground_state": {"method": "r²SCAN", "program": "dft", "energy_above_hull_meV_per_atom": 70}, "notes_on_the_results": {"notes": ["By their coarse meshes of k-points, the list's energies can be several meV off.", "The crystal's relaxation moved far from the starting structure.", "The crystal's relaxation began in space group I4/mmm with 4 atoms in the primitive cell, and ended within 0.03 Å of the higher symmetry of space group Fm-3m.", "This is the lowest state found from 21 collinear starts. The list's distances and energies, per Co, are from rougher runs with fewer k-points, on one structure close to the final one. With the two compared states relaxed and with the full k-points, the best other state lies 58 meV per Co higher. The list leaves out further states, from +85 up."]}}